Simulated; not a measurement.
{"formula": "U2PS", "space_group": "R-3m", "property": "optical response and colour of a metal", "method": {"name": "r²SCAN", "program": "dft", "known_error": "In our tests on 21 metals, its reflectance near 633 nm missed the measured one by 4 percentage points in the median, but by 19 to 28 in copper, TiN and AuAl₂, and in an earlier test by 38 in VN."}, "notes": ["The spectrum is that of independent particles, without local fields or spin–orbit coupling. The free electrons' damping isn't calculated, but taken as 0.1 eV. The transitions between bands are smeared by 0.1 eV, and their lifetimes, which would smooth peaks and dips, are left out.", "A reflectance is a flat surface's at normal incidence, and the colour is that of its mirror reflection in daylight. They and ε are means over polarisations. The film is free-standing and has that mean ε, and the sunlight is AM1.5G. The sphere is far smaller than the wavelength, and a value for a range is a mean over photon energy. The dip is the lowest clear local minimum from 390 to 750 nm, and its place is only rough.", "These are the figures of the magnetic order that is given, and can change much with that order. The plasma energy and colour can be far off if the moments are false. Correlation, which makes the electrons of a narrow f band heavier, is left out, so the real plasma energies are probably lower. r²SCAN misplaces the f levels of uranium, so the transitions from or to them are unreliable.", "The lowest plasmon is taken as the first energy at which ε₁ rises through zero with an ε₂ under 2, or under 5 if that zero is sharp. The strongest peak of energy loss can lie far higher. Over 8 eV ε₁ often grazes zero, so the plasmon can be many eV wide, and another zero could have counted. Its energy hasn't been tested against measurement.", "The remaining notes are on the crystal's structure and ground state.", "A partly filled 5f shell has several states in r²SCAN, and a calculation can end in one that is up to 0.1 eV per atom above the lowest, with another gap and another ranking of the magnetic orders. In our tests, r²SCAN's volumes for metals with moments on uranium ran from 4% too small to 7% too large.", "DFT can miss strong correlation in the 5f bands of uranium, so the real states at the Fermi level may be quite different.", "r²SCAN can give a metal moments that are too large, or that the real one lacks, and can choose the wrong order."], "caution": "The crystal's structure or ground state is in some doubt; see the notes after the results.", "values": {"unscreened_plasma_energy_of_free_electrons_eV": 4.19, "least_unscreened_plasma_energy_over_polarisations_eV": 4.03, "polarisation_of_plasmon_and_onset": "along c", "lowest_plasmon_eV": 13.17, "interband_onset_eV": null, "reflectance_percent": {"450 nm": 29, "550 nm": 30, "633 nm": 37, "650 nm": 38}, "permittivity_at_633_nm": {"ε1": 0.49, "ε2": 8.2}, "dip_in_reflectance": {"wavelength_nm": 490, "reflectance_percent": 28}, "interband_ε2": {"0.5 eV": 31, "0.75 eV": 22, "1 eV": 17, "1.25 eV": 14, "1.5 eV": 11, "2 eV": 7.8, "3 eV": 7.9, "5 eV": 7.7}, "colour_CIELAB": {"L*": 63, "a*": 6, "b*": 3, "C*": 7}, "sunlight_absorbed_by_an_opaque_piece_percent": 53, "daylight_through_a_10_nm_film_percent": 52, "width_of_hyperbolic_range_eV": 0.0, "absorption_of_a_small_sphere_in_water_um2_per_um3": {"400 to 700 nm": 18, "700 to 1350 nm": 11}, "mean_interband_ε2_from_800_to_2500_nm": 18}, "structure": {"cell": {"a": 4.095, "c": 18.584}, "sites": [["U", "6c", 0, 0, 0.2503], ["P", "3a", 0, 0, 0], ["S", "3b", 0, 0, 0.5]], "relaxed_in": "r²SCAN", "starting_structure": "a calculated one from the Alexandria database"}, "ground_state": {"method": "r²SCAN", "program": "dft", "energy_above_hull_meV_per_atom": 0, "magnetic_order": "ferromagnetic"}, "notes_on_the_results": {"notes": ["The free electrons' plasma energy is 4.19 eV (4.0 across c and 4.5 along c). The plasmon is given for light polarised along c, where the crystal conducts best. That polarisation's ε₁ first rises through zero at 2.13 eV, but with an ε₂ of 9.9 that is too damped to count as a plasmon. The lowest zero that is sharp, or has little loss, is the plasmon at 13.17 eV.", "Up to 8 eV, the mean ε₂ of the transitions between bands has local peaks of 10 at 3.4 eV, 9.9 at 4.7 eV and 9.0 at 7.1 eV. For light polarised along c, the ε₂ of the transitions between bands is already over 1 at 0.3 eV, the lowest energy that is looked at, so no onset is given. A clear window, in which it stays under 1 just above the plasmon, is looked for only where the plasmon lies under 5 eV.", "At 633 nm, by axis, ε is 0.79 + 6.7i across c and −0.13 + 11i along c. Depending on the polarisation, it reflects 33% across c and 45% along c, a contrast of 11 points by the unrounded values.", "Between 0.5 and 5 eV, a small sphere of it in water absorbs with its most prominent peak at 3.92 eV, where its cross-section for each volume is 38 μm² per μm³ and ε is 1.8 + 6.6i for the polarisation that absorbs most. The sphere's plasmon needs ε₁ near −3.5 and a small ε₂.", "From 1.85 eV to 2.12 eV, ε₁ is negative for one polarisation and positive for another, and that is the widest of several such stretches. But to count as hyperbolic it has to be larger in size than ε₂ in both, and no such range is 0.05 eV wide. Within that stretch it comes nearest at 2.04 eV, where ε is 1.4 + 6.2i across c and −0.19 + 11i along c.", "The remaining notes are on the crystal's structure and ground state.", "The ground state's moments on uranium are the spins alone, without the orbital moments that spin–orbit coupling brings. The real moments on uranium, and their order, may be quite different, and in many such metals they vanish."]}, "run_times": {"this_property": ["r²SCAN single point with independent-particle optics (4 atoms, 3,136 k-points, 50 empty bands, k·p interpolation between the k-points, spin-polarised): 7.2 min on 16 vCPUs (AMD EPYC)."]}}